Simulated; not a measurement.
{"formula": "SrLaY2Fe", "space_group": "P4/mmm", "property": "relaxed structure and formation energy", "method": {"name": "r²SCAN", "program": "dft", "known_error": "On magnetic metals in our tests, it missed measured formation enthalpies by 0.08 eV per atom and volumes by 2% on average. Its competing phases and elements may have used any of our builds. Put on one zero, their energies agreed within 0.13 meV per atom in nine of ten, but about one magnetic run in fifty ended in another state."}, "notes": ["A learned potential took the relaxation's first steps, and DFT finished it. No distortion of lower symmetry was looked for, except any that an order of spins or orbitals brings, so the crystal may be unstable against one.", "The hull is built from a list of measured and predicted phases of these elements, in the same method. Most of those were relaxed by a learned potential and then loosely by DFT, which in a few left the potential's cell as it was.", "In our tests the cohesive energies of 22 transition metals missed by 0.4 eV per atom on average, and a compound carries its elements' errors in proportion.", "The states at the Fermi level are averaged over about 0.1 eV.", "Our list of phases has no other structure of this formula, so none was compared.", "r²SCAN puts the magnetic metals Cr, Fe and Co too low in energy beside many of their compounds, so one that has been made can seem unstable, most of all where that element is among its competing phases. In our tests, the formation energies of CoSb, Co₂P, Zr₂Co, HfCo₂, FeGe, FeSi and Cr₃Si lay about 0.1 to 0.2 eV per atom above measured ones, but those of Pt's alloys with Cr or Fe (CrPt₃, FePt, FePt₃ and Fe₃Pt) lay about as far below.", "r²SCAN can give a metal moments that are too large, or that the real one lacks, and can choose the wrong order."], "structure": {"cell": {"a": 5.577, "c": 5.488}, "sites": [["Sr", "1a", 0, 0, 0], ["La", "1c", 0.5, 0.5, 0], ["Y", "2e", 0, 0.5, 0.5], ["Fe", "1d", 0.5, 0.5, 0.5]], "relaxed_in": "r²SCAN", "before_relaxation": {"source": "a calculated one from the Alexandria database", "space_group": "P4/mmm", "cell": {"a": 5.518, "c": 5.344}, "sites": [["Sr", "1a", 0, 0, 0], ["La", "1c", 0.5, 0.5, 0], ["Y", "2e", 0, 0.5, 0.5], ["Fe", "1d", 0.5, 0.5, 0.5]]}}, "values": {"formation_energy_eV_per_atom": 0.189, "energy_above_hull_meV_per_atom": 193, "cohesive_energy_eV_per_atom": 3.54, "band_gap_eV": 0.0, "states_at_fermi_level_per_eV_per_atom": 0.81, "unenhanced_sommerfeld_coefficient_mJ_per_K2_per_mol_of_atoms": 1.9, "density_g_per_cm3": 4.48, "volume_Å3_per_atom": 34.14, "magnetic_order": "antiferromagnetic", "kind_of_order_is_decided_in_this_method": true, "net_moment_μB_per_formula_unit": 0.0, "dimensions_of_bonding": 3, "is_polar": false, "nearest_neighbours_Å": {"La–Fe": 2.74, "Y–Fe": 2.79, "Sr–Y": 3.91}, "neighbours": {"Sr": "8 Y at 3.91 Å and 4 La at 3.94 Å [cuboctahedron]", "La": "2 Fe at 2.74 Å (180° apart), 8 Y at 3.91 Å and 4 Sr at 3.94 Å", "Y": "2 Fe at 2.79 Å (180° apart), 4 Sr at 3.91 Å and 4 La at 3.91 Å", "Fe": "2 La at 2.74 Å and 4 Y at 2.79 Å"}, "shortest_distances_of_other_pairs_Å": {"Y–Y": 3.94}, "lowest_mixture_of_other_formulas": [{"formula": "Y", "share_of_atoms": 0.348}, {"formula": "Y6Fe23", "space_group": "Fm-3m", "share_of_atoms": 0.252, "formation_energy_eV_per_atom": -0.017, "structure_is_from": "the Materials Project"}, {"formula": "La", "share_of_atoms": 0.2}, {"formula": "Sr", "share_of_atoms": 0.2}], "energy_above_that_mixture_meV_per_atom": 193}, "notes_on_the_results": {"notes": ["The formation energy is relative to fcc Sr (ferromagnetic in r²SCAN, unlike the real metal; the moments lower that metal by about 8 meV per Sr atom), double hcp La, hcp Y (ferromagnetic in r²SCAN, unlike the real metal; the moments lower that metal by about 40 meV per Y atom) and ferromagnetic bcc Fe."]}, "run_times": {"relaxation_and_ground_state": ["The learned potential PET-OMat, first guess at the structure, which DFT may not use (5 atoms): 12 s on 4 vCPUs (Intel Xeon).", "r²SCAN single point, 15 runs: from 9 s (5 atoms, 250 k-points, light settings) to 66 s (10 atoms, 128 k-points, spin-polarised, light settings) on 4 vCPUs (Intel Xeon), summing to 7.7 min.", "r²SCAN single point, 2 runs (10 atoms, 384 k-points, spin-polarised): 19 to 28 s each on 16 vCPUs.", "r²SCAN relaxation (5 atoms, 250 k-points, spin-polarised, 5 steps): 56 s on 4 vCPUs (Intel Xeon).", "r²SCAN relaxation, 2 runs (10 atoms, 128 k-points, spin-polarised, 5 steps): 15 to 32 s each on 16 vCPUs.", "r²SCAN single point with band energies (10 atoms, 384 k-points, bands at 72 k-points, spin-polarised): 40 s on 16 vCPUs (Intel Xeon).", "Together these used 71 vCPU-minutes."]}}